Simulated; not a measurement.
{"subject": "A step of wet etching: the Si–H bond of Si(OSiH₃)₃–H, attacked in water by H₂O₂, as an oxidant, with 3 further water molecules", "context": "The cluster is a free molecule that stands for one site of silicon's native oxide, with no lattice to hold it. The etchant is met in peroxide baths. Clusters and etchants are crossed systematically, so this needn't be a workable etch, and one step's rate isn't a film's etch rate.", "cluster_smiles": "[SiH3]O[Si:1](O[SiH3])(O[SiH3])[H:2]", "etchant_smiles": "[OH:3][OH:4]", "numbered_atoms": "1 is the centre, 2 leaves it, and 3 or an atom like it attacks, and parts from 4. Protons on N, O, S and halogens are free to move, so the names are of the starting forms.", "total_charge": 0, "method": {"search": "A learned potential (OrbMol-v2), with a correction for the solvent that we fitted to DFT, searched at random for the complexes, intermediates and saddles, with protons passing directly or by way of the other molecules. It kept only paths on which the named etchant breaks the named bond, though a water may bind the centre too, and which leave the cluster's other bonds whole. So an attack by another of the molecules, on another bond or on a capping group may be faster. Most of that search ran on a quicker network that we taught to copy the potential, which then refined the lowest. All structures are closed shells, so no path by way of radicals, or of the solid's own electrons and holes, was searched.", "structures_and_vibrations": "B3LYP-D4 in PySCF, in a C-PCM continuum of water with SMD's radii (but at least 2 Å for metals), then converged the lowest candidates, followed each saddle downhill to both its ends by relaxations in short steps, and gave the vibrations, by differences of its forces. Its basis is def2-SVP on H to F, and def2-TZVP on heavier atoms without the main groups' f functions, with diffuse functions on N, chalcogens and halogens. Every structure, vibration and energy here is from DFT or beyond. ", "energies": "Final energies are single points by PySCF, in the def2-TZVPD basis with density fitting, in SMD's continuum of water at 25 °C, with SMD18's radii for Br and I and at least 2 Å for each metal. Elements past Kr have def2's scalar-relativistic core potentials, and there is no other relativity, no spin–orbit coupling and no counterpoise correction. The second continuum is C-PCM, with 1.2 times the van der Waals radii (1.32 Å for H, and at least 2.4 Å for metals) and no surface tensions. The values in a vacuum are on the same structures. There most ions with two or more negative charges don't bind their last electrons, which only the basis holds in. CCSD(T) is a composite estimate of its basis limit in a vacuum, with ωB97M-V's solvation energy added: Hartree–Fock in quadruple zeta, MP2's correlation extrapolated from triple and quadruple zeta (both by PySCF), and Psi4's DLPNO-CCSD(T) less its local MP2 in triple zeta, with its normal cut-offs, but for a tight one on pairs and looser ones on triples. The bases are jun-cc-pV(n+d)Z for H, B to F and Al to Cl, cc-pwCVnZ for the d block, and aug-cc-pwCVnZ less its highest diffuse shell for the heavier p block, with core potentials from Cu on. The d block's outer cores and the heavier p block's d shells are correlated, and other cores are frozen. On 14 small reactions of ours, the local approximation was 0.014 eV (0.6% of their mean size) from canonical CCSD(T) on average, and at most 0.04 eV (3%), and bound every complex a little too weakly.", "charges_and_bond_orders": "Charges, Wiberg's bond orders (both in intrinsic atomic orbitals) and frontier levels are ωB97M-V's in SMD. Atoms are numbered by their lines in that point's own structure, and angles are in degrees.", "free_energies": "A free energy adds to each method's energy the zero-point and thermal terms of a rigid rotor and harmonic oscillator, with Grimme's free-rotor entropy for soft modes, at 1 mol/L. Each state is the lowest arrangement that was found for it, with no symmetry number or entropy of conformers, so values are for one bond. Changes of conformer and of hydrogen bonds, the moves of protons away from an intermediate's centre or within the reactants' and products' complexes, and a metal's uptake of water are all taken to be fast.", "barriers_and_rates": "The barrier is the largest rise in free energy along the path, from the separate reactants, their complex, or any intermediate that is reached before that rise's top. B3LYP-D4, with estimated thermal terms, judges which minima off the path are so reached. But where such a minimum seemed deep enough to raise the barrier, and its way in lay within about 30 kJ/mol of that top, ωB97M-V at 25 °C settles it for all methods. Every method's barrier is along the path that is lowest by ωB97M-V, which needn't be its own lowest. Rates are Eyring's, with no tunnelling or recrossing. The continuum is that of pure water at 25 °C at every temperature, which is a rough stand-in for a hot or concentrated bath, and its own entropy is counted in the energy. Bringing molecules together costs a gas's entropy here, so a barrier from the separate reactants probably grows too fast with temperature, by roughly 15 kJ/mol in 100 K, and these rates give no reliable activation energy."}, "known_errors": "These calculations missed their check against measurements, in every method. On 31 measured rates of molecules in water, ωB97M-V's barriers are 13 kJ/mol (17%) off on average, which is over a hundredfold in rate. It orders 49 of 53 clearly different pairs of molecules' rates rightly, but its differences are about as far off as the measured ones are large. Against 19 etch rates of Si, Ge and their compounds, each taken as one site's barrier, it's 27 kJ/mol (30%) off, and orders only 16 of 21 clear pairs rightly, so it doesn't predict selectivities. Its 22 activation energies are 30 kJ/mol (51%) too low on average. No molecule tested an oxidation, fluoride's attack on Si, or any bond of Si or Ge but Si–O, and nothing tested HfO₂, ZrO₂, a low-k film or any III–V compound but AlN. For Si–Si and Si–H bonds, ωB97M-V's barriers are 4 kJ/mol (5%) off on average against five etch rates of silicon, in baths with no oxidant. In our oxidations by peroxides, ωB97M-V is on average 14 kJ/mol (about 12% of the barrier) above CCSD(T) at 100 highest saddles whose O–O is over 1.7 Å, by up to 49, but on average level with it at 292 shorter ones. So a barrier with a long O–O is probably too high, and its choice between two mechanisms with unlike O–O lengths is unreliable. The products' complex is the lowest oxidised form that was found, which may lie further steps beyond the last saddle. In our own tests, three new searches in place of the one, with an earlier and less thorough way of following them up, moved 102 barriers by 4 kJ/mol (6%) on average, 13 of them by over 10, and by at most 26. Converging and vibrating the structures again in a triple-zeta basis on every atom moved 21 smaller cases' barriers by 1.2 kJ/mol (1.4%) on average, and by at most 4. The forces leave out the grid's response. Adding it, on a finer grid, moved 34 structures' free energies by 0.3 kJ/mol on average (0.4% of a typical barrier), and by at most 3.", "separate_reactants": {"about": "The zero of every level is the cluster alone at 1 mol/L, and the etchant together with its waters at 1 mol/L, each in the continuum.", "cluster": {"centre": "Si3", "centre's_charge": 1.69, "centre's_neighbours": [{"atoms": "Si3–H11", "group": "H, which leaves", "length_ang": 1.463, "bond_order": 0.85, "charge": -0.19}, {"atoms": "Si3–O2", "group": "O(Si)", "length_ang": 1.627, "bond_order": 0.73, "charge": -1.02, "hydrogen_bonds_accepted": 0, "angle_from_the_leaving_atom": 109}, {"atoms": "Si3–O4", "group": "O(Si)", "length_ang": 1.628, "bond_order": 0.73, "charge": -1.02, "hydrogen_bonds_accepted": 0, "angle_from_the_leaving_atom": 109}, {"atoms": "Si3–O6", "group": "O(Si)", "length_ang": 1.628, "bond_order": 0.73, "charge": -1.02, "hydrogen_bonds_accepted": 0, "angle_from_the_leaving_atom": 109}], "highest_filled_eV": -10.949, "lowest_empty_eV": 0.882}, "etchant_with_its_waters": {"molecules": "H₂O₂ + 3 H₂O", "highest_filled_eV": -10.452}}, "mechanism": "oxidation in several steps", "lowest_path_found": [{"point": "the reactants' complex", "molecules": "Si₄H₁₀O₃ + H₂O₂ + 3 H₂O", "free_energy_at_25_C_kJ_per_mol": {"ωB97M-V": 34.4, "PBE0-D3(BJ)": 35.8, "r²SCAN-D4": 31.9, "LC-ωPBE-D3(BJ)": 37.2, "CCSD(T)": 39.3, "ωB97M-V in C-PCM": 36.5}, "energy_without_thermal_terms_by_ωB97M-V_kJ_per_mol": -28.9, "centre": "Si3", "centre's_charge": 1.69, "centre's_neighbours": [{"atoms": "Si3–H8", "group": "H, which leaves", "length_ang": 1.467, "bond_order": 0.84, "charge": -0.2}, {"atoms": "Si3–O2", "group": "O(Si)", "length_ang": 1.619, "bond_order": 0.75, "charge": -1.01, "hydrogen_bonds_accepted": 0, "angle_from_the_leaving_atom": 108}, {"atoms": "Si3–O4", "group": "O(Si)", "length_ang": 1.644, "bond_order": 0.69, "charge": -1.01, "hydrogen_bonds_accepted": 1, "angle_from_the_leaving_atom": 109}, {"atoms": "Si3–O6", "group": "O(Si)", "length_ang": 1.617, "bond_order": 0.75, "charge": -1.01, "hydrogen_bonds_accepted": 0, "angle_from_the_leaving_atom": 110}]}, {"point": "saddle 1", "what": "Between the two ends of its descents, Si3–O10 forms, H24 moves from O10 to O12 and H30 moves from O12 to O13.", "unstable_mode_per_cm": "457i", "that_mode_mostly_changes": ["O12–H30", "O13–H30"], "free_energy_at_25_C_kJ_per_mol": {"ωB97M-V": 81.5, "PBE0-D3(BJ)": 76.8, "r²SCAN-D4": 62.0, "LC-ωPBE-D3(BJ)": 79.9, "CCSD(T)": 98.2, "ωB97M-V in C-PCM": 87.7}, "energy_without_thermal_terms_by_ωB97M-V_kJ_per_mol": 15.6, "note": "By ωB97M-V, with the thermal terms, it lies under a neighbouring minimum, and so is no barrier from that side.", "centre": "Si3", "centre's_charge": 1.6, "centre's_neighbours": [{"atoms": "Si3–H8", "group": "H, which leaves", "length_ang": 1.485, "bond_order": 0.8, "charge": -0.23}, {"atoms": "Si3–O2", "group": "O(Si)", "length_ang": 1.762, "bond_order": 0.52, "charge": -1.01, "hydrogen_bonds_accepted": 1, "angle_from_the_leaving_atom": 91}, {"atoms": "Si3–O4", "group": "O(Si)", "length_ang": 1.657, "bond_order": 0.69, "charge": -1.0, "hydrogen_bonds_accepted": 0, "angle_from_the_leaving_atom": 121}, {"atoms": "Si3–O6", "group": "O(Si)", "length_ang": 1.682, "bond_order": 0.66, "charge": -1.01, "hydrogen_bonds_accepted": 0, "angle_from_the_leaving_atom": 126}, {"atoms": "Si3–O10", "group": "O(O)", "length_ang": 1.848, "bond_order": 0.47, "charge": -0.52, "hydrogen_bonds_accepted": 1, "angle_from_the_leaving_atom": 80}], "other_changing_bonds": [{"atoms": "O10–H24", "length_ang": 1.569, "bond_order": 0.17}, {"atoms": "O12–H24", "length_ang": 1.022, "bond_order": 0.67}, {"atoms": "O12–H30", "length_ang": 1.251, "bond_order": 0.38}, {"atoms": "O13–H30", "length_ang": 1.171, "bond_order": 0.46}]}, {"point": "intermediate 1", "what": "an adduct", "molecules": "Si₄H₁₁O₅⁻ + H₃O⁺ + 2 H₂O", "free_energy_at_25_C_kJ_per_mol": {"ωB97M-V": 86.5, "PBE0-D3(BJ)": 83.1, "r²SCAN-D4": 69.0, "LC-ωPBE-D3(BJ)": 86.1, "CCSD(T)": 102.8, "ωB97M-V in C-PCM": 94.7}, "energy_without_thermal_terms_by_ωB97M-V_kJ_per_mol": 14.1, "centre": "Si3", "centre's_charge": 1.6, "centre's_neighbours": [{"atoms": "Si3–H8", "group": "H, which leaves", "length_ang": 1.486, "bond_order": 0.79, "charge": -0.23}, {"atoms": "Si3–O2", "group": "O(Si)", "length_ang": 1.77, "bond_order": 0.52, "charge": -1.01, "hydrogen_bonds_accepted": 1, "angle_from_the_leaving_atom": 90}, {"atoms": "Si3–O4", "group": "O(Si)", "length_ang": 1.659, "bond_order": 0.68, "charge": -1.0, "hydrogen_bonds_accepted": 0, "angle_from_the_leaving_atom": 121}, {"atoms": "Si3–O6", "group": "O(Si)", "length_ang": 1.682, "bond_order": 0.65, "charge": -1.01, "hydrogen_bonds_accepted": 0, "angle_from_the_leaving_atom": 126}, {"atoms": "Si3–O10", "group": "O(O)", "length_ang": 1.833, "bond_order": 0.49, "charge": -0.53, "hydrogen_bonds_accepted": 1, "angle_from_the_leaving_atom": 80}]}, {"point": "saddle 2", "what": "Between the two ends of its descents, H8–O10 forms, Si3–H8 breaks, O9–O10 breaks and H25 moves from O11 to O9.", "unstable_mode_per_cm": "665i", "that_mode_mostly_changes": ["H8–O10", "O9–O10"], "free_energy_at_25_C_kJ_per_mol": {"ωB97M-V": 128.8, "PBE0-D3(BJ)": 105.2, "r²SCAN-D4": 67.7, "LC-ωPBE-D3(BJ)": 143.9, "CCSD(T)": 126.7, "ωB97M-V in C-PCM": 134.0}, "energy_without_thermal_terms_by_ωB97M-V_kJ_per_mol": 72.1, "centre": "Si3", "centre's_charge": 1.7, "centre's_neighbours": [{"atoms": "Si3–H8", "group": "H, which leaves", "length_ang": 1.588, "bond_order": 0.53, "charge": -0.18}, {"atoms": "Si3–O2", "group": "O(Si)", "length_ang": 1.661, "bond_order": 0.67, "charge": -1.02, "hydrogen_bonds_accepted": 0, "angle_from_the_leaving_atom": 93}, {"atoms": "Si3–O4", "group": "O(Si)", "length_ang": 1.702, "bond_order": 0.6, "charge": -1.01, "hydrogen_bonds_accepted": 1, "angle_from_the_leaving_atom": 159}, {"atoms": "Si3–O6", "group": "O(Si)", "length_ang": 1.682, "bond_order": 0.62, "charge": -1.01, "hydrogen_bonds_accepted": 1, "angle_from_the_leaving_atom": 95}, {"atoms": "Si3–O10", "group": "O(O)", "length_ang": 1.693, "bond_order": 0.69, "charge": -0.56, "hydrogen_bonds_accepted": 0, "angle_from_the_leaving_atom": 64}], "other_changing_bonds": [{"atoms": "H8–O10", "length_ang": 1.731, "bond_order": 0.21}, {"atoms": "O9–O10", "length_ang": 1.699, "bond_order": 0.7}, {"atoms": "O9–H25", "length_ang": 1.398, "bond_order": 0.27}, {"atoms": "O11–H25", "length_ang": 1.077, "bond_order": 0.57}], "other_imaginary_modes_counted_as_real_per_cm": ["12i"]}, {"point": "the products' complex", "molecules": "Si₄H₁₀O₄ + 4 H₂O", "free_energy_at_25_C_kJ_per_mol": {"ωB97M-V": -424.0, "PBE0-D3(BJ)": -422.8, "r²SCAN-D4": -427.9, "LC-ωPBE-D3(BJ)": -425.3, "CCSD(T)": -429.4, "ωB97M-V in C-PCM": -422.4}, "energy_without_thermal_terms_by_ωB97M-V_kJ_per_mol": -489.7, "centre": "Si3", "centre's_charge": 1.94, "centre's_neighbours": [{"atoms": "Si3–H8", "group": "H(O), which leaves", "length_ang": 2.272, "bond_order": 0, "charge": 0.39}, {"atoms": "Si3–O2", "group": "O(Si)", "length_ang": 1.616, "bond_order": 0.74, "charge": -1.01, "hydrogen_bonds_accepted": 0}, {"atoms": "Si3–O4", "group": "O(Si)", "length_ang": 1.637, "bond_order": 0.7, "charge": -1.01, "hydrogen_bonds_accepted": 1}, {"atoms": "Si3–O6", "group": "O(Si)", "length_ang": 1.619, "bond_order": 0.73, "charge": -1.01, "hydrogen_bonds_accepted": 0}, {"atoms": "Si3–O9", "group": "OH", "length_ang": 1.625, "bond_order": 0.77, "charge": -0.91, "hydrogen_bonds_accepted": 1}]}], "barrier": {"at_25_C_kJ_per_mol": {"ωB97M-V": 128.8, "PBE0-D3(BJ)": 105.2, "r²SCAN-D4": 69.0, "LC-ωPBE-D3(BJ)": 143.9, "CCSD(T)": 126.7, "ωB97M-V in C-PCM": 134.0}, "range_over_the_methods_kJ_per_mol": 74.9, "that_range_as_percent_of_ωB97M-V's_barrier": 58, "by_ωB97M-V_it_runs": "from the separate reactants to saddle 2", "its_parts_by_ωB97M-V_kJ_per_mol": {"energy_in_a_vacuum": 48.1, "the_continuum": 24.0, "zero_point_energy": -2.2, "thermal_enthalpy": -3.2, "minus_T_times_entropy": 62.1}, "the_same_rise_by_the_structures'_B3LYP-D4_kJ_per_mol": 109.9}, "rates": [{"celsius": 25, "barrier_by_ωB97M-V_kJ_per_mol": 128.8, "log10_of_the_rate_per_second_with_1_mol_per_L_of_etchant": {"ωB97M-V": -9.8, "PBE0-D3(BJ)": -5.6, "r²SCAN-D4": 0.7, "LC-ωPBE-D3(BJ)": -12.4, "CCSD(T)": -9.4, "ωB97M-V in C-PCM": -10.7}, "log10_of_the_dilute_rate_constant_from_the_separate_reactants_by_ωB97M-V_L_per_mol_s": -9.8}, {"celsius": 80, "barrier_by_ωB97M-V_kJ_per_mol": 140.5, "log10_of_the_rate_per_second_with_1_mol_per_L_of_etchant": {"ωB97M-V": -7.9, "PBE0-D3(BJ)": -4.4, "r²SCAN-D4": 0.8, "LC-ωPBE-D3(BJ)": -10.1, "CCSD(T)": -7.6, "ωB97M-V in C-PCM": -8.7}}], "net_reaction": {"about": "That bond's reaction with the neutral reagent, between separate molecules in the continuum with no explicit water, each at 1 mol/L but for water, which is pure. The path's own products may differ from these, as by taking up water. Against eight measured equilibria, ωB97M-V's net reactions are 28 kJ/mol (109%) too favourable for the four in which HF replaces a borate's OH, and 6 (47%) off on average for the rest.", "smiles": "OO + [SiH3]O[SiH](O[SiH3])O[SiH3] >> O + O[Si](O[SiH3])(O[SiH3])O[SiH3]", "free_energy_at_25_C_kJ_per_mol": {"ωB97M-V": -442.8, "PBE0-D3(BJ)": -436.6, "r²SCAN-D4": -441.3, "LC-ωPBE-D3(BJ)": -443.6, "CCSD(T)": -454.7, "ωB97M-V in C-PCM": -440.8}, "energy_without_thermal_terms_by_ωB97M-V_kJ_per_mol": -461.3}, "starts_in_the_search": 8167, "series": ["Si–H, with SiH₃ or OSiH₃ on the centre, in which what changes is the number of OSiH₃ groups on the centre", "Si(OSiH₃)₃–H with each etchant"], "structures_ang": {"the separate cluster": ["Si 1.276 -0.475 -2.249", "O 0.045 0.480 -1.705", "Si -1.075 0.769 -0.561", "O -0.399 1.595 0.669", "Si 0.950 1.862 1.581", "O -1.669 -0.642 -0.009", "Si -1.509 -1.902 1.044", "H 1.302 -1.741 -1.478", "H 2.558 0.246 -2.074", "H 1.051 -0.760 -3.684", "H -2.163 1.560 -1.137", "H 2.108 1.162 0.973", "H 0.714 1.347 2.949", "H 1.207 3.319 1.628", "H -1.102 -3.111 0.291", "H -2.815 -2.134 1.702", "H -0.480 -1.574 2.061"], "the reactants' complex": ["Si 0.512 -1.871 2.617", "O -0.891 -1.719 1.765", "Si -1.848 -1.038 0.650", "O -1.082 -1.004 -0.804", "Si -0.346 -2.071 -1.848", "O -2.230 0.488 1.024", "Si -2.201 1.808 2.009", "H -3.070 -1.841 0.535", "O 1.198 0.872 1.053", "O 1.070 2.221 0.559", "O -0.492 1.644 -1.596", "O 1.806 0.996 -2.995", "O 2.956 -0.072 -0.750", "H 1.674 -1.833 1.701", "H 0.468 -3.184 3.302", "H 0.612 -0.791 3.625", "H -1.152 -3.311 -1.925", "H -0.276 -1.414 -3.169", "H 1.012 -2.387 -1.352", "H -1.117 1.679 3.008", "H -3.506 1.903 2.706", "H -1.997 3.014 1.177", "H -0.866 0.775 -1.346", "H 0.444 2.113 -0.203", "H 0.959 1.311 -2.604", "H -1.242 2.190 -1.877", "H 2.270 1.801 -3.273", "H 2.585 0.277 -1.600", "H 1.871 0.479 0.430", "H 2.882 -1.036 -0.821"], "saddle 1": ["Si -2.390 -0.846 1.867", "O -1.335 0.007 0.944", "Si 0.376 -0.226 0.597", "O 0.498 -1.627 1.473", "Si 1.452 -2.917 1.800", "O 0.103 -0.488 -1.042", "Si -1.233 -0.746 -1.967", "H 0.700 1.083 1.219", "O 2.666 -1.172 -0.679", "O 2.178 -0.118 0.198", "O -1.628 2.586 0.131", "O 2.423 2.079 -1.149", "O 0.243 3.023 -1.618", "H -3.709 -0.168 1.775", "H -2.548 -2.245 1.396", "H -1.977 -0.875 3.294", "H 2.835 -2.509 2.148", "H 1.489 -3.852 0.649", "H 0.859 -3.621 2.964", "H -0.752 -1.127 -3.317", "H -2.070 -1.847 -1.430", "H -2.059 0.480 -2.083", "H 1.951 -1.202 -1.349", "H 2.371 1.218 -0.600", "H -1.635 1.649 0.457", "H -2.490 2.716 -0.295", "H -0.482 2.821 -0.927", "H 2.944 2.712 -0.628", "H -0.064 2.661 -2.467", "H 1.284 2.552 -1.362"], "intermediate 1": ["Si -2.368 -0.819 1.843", "O -1.303 0.025 0.924", "Si 0.417 -0.238 0.594", "O 0.485 -1.650 1.464", "Si 1.420 -2.945 1.822", "O 0.148 -0.483 -1.048", "Si -1.184 -0.739 -1.978", "H 0.745 1.064 1.232", "O 2.691 -1.230 -0.639", "O 2.212 -0.162 0.228", "O -1.610 2.583 0.150", "O 2.405 2.074 -1.195", "O 0.148 3.057 -1.598", "H -3.676 -0.121 1.757", "H -2.549 -2.212 1.365", "H -1.955 -0.863 3.270", "H 2.799 -2.547 2.196", "H 1.472 -3.891 0.681", "H 0.795 -3.632 2.980", "H -0.698 -1.123 -3.326", "H -2.027 -1.837 -1.445", "H -2.007 0.488 -2.101", "H 1.997 -1.236 -1.330", "H 2.392 1.237 -0.639", "H -1.595 1.637 0.461", "H -2.486 2.715 -0.245", "H -0.573 2.830 -0.869", "H 2.972 2.701 -0.720", "H -0.165 2.699 -2.447", "H 1.098 2.621 -1.388"], "saddle 2": ["Si -2.749 -2.337 -1.653", "O -1.163 -2.135 -1.254", "Si -0.211 -0.905 -0.671", "O -1.417 0.281 -0.484", "Si -2.372 0.818 0.742", "O 0.120 -1.137 0.962", "Si 0.082 -2.459 1.956", "H 1.128 -1.591 -1.178", "O 0.362 1.662 -1.927", "O 0.814 0.053 -1.620", "O 1.762 2.629 -0.130", "O 4.254 2.222 -0.816", "O 1.367 1.156 1.970", "H -3.636 -1.969 -0.523", "H -2.946 -3.768 -1.983", "H -3.100 -1.507 -2.831", "H -3.577 1.439 0.143", "H -1.655 1.835 1.551", "H -2.786 -0.294 1.632", "H 0.964 -3.528 1.427", "H -1.302 -2.978 2.062", "H 0.562 -2.020 3.285", "H -0.550 1.593 -1.574", "H 1.599 2.067 0.704", "H 1.136 2.239 -0.915", "H 2.724 2.482 -0.405", "H 4.342 1.369 -1.273", "H 4.583 2.879 -1.451", "H 0.738 1.575 2.578", "H 0.926 0.328 1.677"], "the products' complex": ["Si 0.974 -3.112 -0.867", "O 1.405 -1.530 -0.690", "Si 0.987 0.003 -0.399", "O -0.569 0.236 -0.847", "Si -1.504 1.303 -1.708", "O 1.925 1.002 -1.262", "Si 2.936 1.267 -2.537", "H 0.667 1.067 1.582", "O 1.150 0.272 1.195", "O -0.062 -1.736 2.736", "O -2.249 -1.243 1.106", "O -0.213 2.281 2.188", "O -2.742 1.347 1.893", "H 1.004 -3.780 0.455", "H -0.390 -3.197 -1.440", "H 1.950 -3.751 -1.778", "H -2.903 0.836 -1.605", "H -1.371 2.663 -1.135", "H -1.068 1.313 -3.124", "H 3.379 -0.029 -3.104", "H 2.214 2.047 -3.568", "H 4.106 2.035 -2.053", "H 0.488 -1.071 2.267", "H 0.379 -2.585 2.574", "H -1.518 -1.518 1.710", "H -1.788 -0.945 0.302", "H -1.160 1.996 2.090", "H -0.128 3.078 1.641", "H -3.268 1.366 2.706", "H -2.632 0.387 1.673"]}, "run_times": ["search by a learned potential (OrbMol-v2) plus a model of solvation (30 atoms): 1,321 s on 32 vCPUs (AMD EPYC).", "convergence of saddles, with the descents to their ends, by B3LYP-D4 in C-PCM water, in PySCF, 2 runs (30 atoms): 668 to 827 s each on 16 vCPUs (AMD EPYC, Intel Xeon).", "relaxation of the lowest candidates by B3LYP-D4 in C-PCM water, in PySCF, 4 runs (30 atoms): 56 to 588 s each on 16 vCPUs (AMD EPYC, Intel Xeon).", "vibrations by B3LYP-D4 in C-PCM water, in PySCF, 5 runs (30 atoms): 730 to 1,028 s each on 32 vCPUs (AMD EPYC).", "search by a learned potential (OrbMol-v2) plus a model of solvation, 3 runs (13 to 18 atoms): 121 to 221 s each on 16 vCPUs (AMD EPYC).", "relaxation of the lowest candidates by B3LYP-D4 in C-PCM water, in PySCF, 2 runs (17 to 18 atoms): 175 to 395 s each on 8 vCPUs (AMD EPYC).", "vibrations by B3LYP-D4 in C-PCM water, in PySCF, 2 runs (17 to 18 atoms): 191 to 315 s each on 16 vCPUs (AMD EPYC).", "relaxation of the lowest candidates by B3LYP-D4 in C-PCM water, in PySCF, 3 runs (3 to 13 atoms): 17 to 130 s each on 4 vCPUs (AMD EPYC).", "vibrations by B3LYP-D4 in C-PCM water, in PySCF, 3 runs (3 to 13 atoms): 7 to 184 s each on 4 vCPUs (AMD EPYC, Intel Xeon).", "search by a learned potential (OrbMol-v2) plus a model of solvation, 2 runs (3 to 4 atoms): 10 to 60 s each on 4 vCPUs (AMD EPYC).", "def2-TZVPD single points in PySCF, in four functionals in SMD water, and in ωB97M-V also in C-PCM and a vacuum, 5 runs (30 atoms): 710 to 889 s each on 8 vCPUs (AMD EPYC, Intel Xeon).", "def2-TZVPD single points in PySCF, in four functionals in SMD water, and in ωB97M-V also in C-PCM and a vacuum, 5 runs (3 to 18 atoms): 18 to 286 s each on 4 vCPUs (AMD EPYC, Intel Xeon)."]}